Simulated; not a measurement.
{"property": "capture of carriers at a defect's level", "host": "silicon", "formula": "Si", "space_group": "Fd-3m", "defect": "Se on a site of Si next to Te on a site of Si", "symbol": "Se_Si–Te_Si", "level": "(+2/+1)", "series": ["Capture at the levels of Se_Si–Te_Si in silicon", "Capture at the (+2/+1) level of Se_Si in silicon, alone and with a neighbouring defect", "Capture at the (+2/+1) level of Te_Si in silicon, alone and with a neighbouring defect"], "method": "Every value is calculated by DFT, and not measured, in our plane-wave PAW DFT code. Each is under its method's name: the screened hybrid HSE06; DD-r²SCAN, which is r²SCAN with a share of 1/ε∞ = 0.089 of unscreened exact exchange; the middle-range hybrid HISS; or plain r²SCAN, whose gap is too narrow. The cell has 216 sites, on r²SCAN's lattice, with a shifted 2×2×2 k-mesh and smooth cutoffs centred on 300 eV (HSE06 and HISS) and 450 eV (DD-r²SCAN and r²SCAN). Each charge's start came from a search of many sites, shapes and spins in r²SCAN and HSE06, on an earlier build. HSE06 relaxed those starts. To find two states that a downhill path joins, one charge's structure is then given the other charge and relaxed. Each method relaxed both states at those spins, and followed each along the line through the minima, with closed shells kept unpolarised. Lower electronic states were searched for at both minima's structures, and not at the other points. The points take a looser SCF tolerance than the default, which moved a test's energy by under 0.2 meV. Where the carrier leaves its orbital on the defect, the difference of the two curves is extended as a straight line. Levels have Kumagai and Oba's correction (Phys. Rev. B 89, 195205), and count from that method's own band edges. Cross-sections follow Alkauskas, Yan and Van de Walle (Phys. Rev. B 90, 075202), on each method's anharmonic curves. All take HSE06's electron–phonon coupling with the bands within 26 meV of the edge, uncorrected for the cell's charge, and a point charge's Sommerfeld factor at HSE06's harmonic mean mass. That analysis is by our own code. There is no spin–orbit coupling, dispersion term, vibrational entropy or narrowing of the gap by vibrations.", "lab_check": {"result": "This kind missed most of the marks that were set before it was compared with measurements. Only its levels passed. The figures are HSE06's, mostly for Si, Ge and GaN, and no gate oxide or silicon nitride was checked.", "levels": "Passed in HSE06 and DD-r²SCAN, and missed in the other two. 55 of 57 were found, and missed by 0.13 eV on average (10% of the gap), and by up to 0.67. DD-r²SCAN's missed by 0.13, HISS's by 0.18 and r²SCAN's by 0.28. Differences within a host missed by 0.14 eV, which is 90% of their mean size, though those over 0.2 eV had the right sign in 93% of pairs. The only three in oxides (Ga₂O₃ and ZnO) were all about 0.4 eV too shallow (34 to 71% of their depth). HSE06's gaps of GaN and AlN are 8% too narrow, and the other hybrids' 5 to 16% too wide. Oxides' gaps may be further off.", "relaxation_energies": "Missed. 20 were too large by 0.17 eV on average (53% of the measured mean), as an offset and not a factor, and the other hybrids' were larger still. In GaN about 0.07 eV of that comes from how the measured ones are defined. Changes within a host were good to 28%, and those over 0.1 eV had the right sign in 96% of pairs. Ten phonon energies were 37% too low, largely as they leave out the ions beyond the cell.", "light": "Missed. All 16 energies were too low, by 0.45 eV on average (17%; DD-r²SCAN's missed by 12% and HISS's by 11%) and by up to 1.3 in ZnO, though changes over 0.2 eV within a host all had the right sign. Ten widths in GaN were within 11% on average, but their order was unreliable.", "cross_sections": "Missed badly. 30 of 44 got a value. The 16 that release under three times their relaxation energy were off by a median factor of 10, and by up to 10⁵. The other 14 were off by a median factor of about 6,000, and by up to 10¹⁰ or more, nearly all too low, as were all 7 at attractive centres.", "barriers": "Missed. The cross-sections' own had a value for only 11, which missed by 0.02 eV on average, or as much as their size. Of the 16 classical barriers on the curves, 8 were under 0.1 eV, and the rest were 0.12 to 2.3 eV. So a high barrier or a small cross-section here doesn't show that the real capture is slow."}, "known_error": "A random sample, of 69 levels of 25 defects, was repeated in HSE06 in a cell about twice as large, at one k-point. In gaps over 2 eV the levels moved by 0.3% of the gap on average, the relaxation energies by 1.5% of their mean and the barriers by 5% of theirs. In narrower gaps those were 1.3%, 7% and 27%, the last mostly in a few cases. Cross-sections typically moved under twofold, but at worst by over 10⁵ (in Ge). By the later, fuller set of those repeats, about one in nine distances between the minima, and one in seven Huang–Rhys factors, moved by 10% or more. Searching 26 crossings in all coordinates changed their barriers by about 20% of their mean, and lowered 5 by over 0.1 eV. In a small cell, VASP's HSE06 repeated 172 sums of the two relaxation energies to 0.3% of their mean in the wider gaps, and to 0.5% in the narrower. In one more it ended in another electronic state, and was 55% higher. A barrier that rests on an extended curve is rough. Searching 61 defects again, with three times the random moves, found a lower state at 7 of their 183 stable charges (4%).", "definitions": "Q is the mass-weighted distance along the straight line from the higher charge's minimum (x = 0) to the lower's (x = 1). A charge's relaxation energy is its energy at the other's structure above its own minimum. Its phonon energy is from the cell's curvature along Q about that minimum, and its Huang–Rhys factor counts the phonons in its relaxation. A barrier on the curves is the least classical energy at which the two states meet, with the carrier at its band's edge. Tunnelling or a crossing off the line can make a real activation energy far lower, and a repulsive centre's field adds to it. Marcus's is (released − λ)²/4λ, for the mean relaxation energy λ, where the two are within twofold. A capture is inverted if it releases more than the final charge's relaxation energy. Light's energies are vertical ones, between the level and that band's edge. They're given where they lie in the gap and both charges keep the carrier on the defect, and don't show that it glows. A width is at half height, for a Gaussian. It takes one vibration along the line for all those in the cell, and so is narrower than they would give wherever soft and stiff ones both take part. A cross-section is for direct capture by many phonons alone, into one final structure, and is the coefficient over √(3kT/m), with the density-of-states mass. It leaves out capture through excited or hydrogen-like states, other vibrations, Auger capture and light, so a real one can be far larger. The carrier is taken to be in its band, though many oxides trap holes by themselves. A host's atom between the sites, with an empty site beside it, has sometimes just swung aside by about 1 Å, with its bonds whole. A small v is a vacancy.", "notes_with_values_in_HSE06_unless_they_name_another_method": ["Some of these results are doubtful; see the notes after them."], "band_gap_eV": {"HSE06": 1.14, "DD-r²SCAN": 1.15, "HISS": 1.42, "r²SCAN": 0.77}, "level_above_valence_band_eV": {"HSE06": 0.77, "DD-r²SCAN": 0.69, "HISS": 1.04, "r²SCAN": 0.43}, "distance_between_the_minima_u½Å": {"HSE06": 0.97, "DD-r²SCAN": 0.94, "HISS": 0.81, "r²SCAN": 0.94}, "longest_move_of_an_atom_Å": {"HSE06": 0.09, "DD-r²SCAN": 0.09, "HISS": 0.07, "r²SCAN": 0.09}, "states": [{"charge": 2, "net_spin_μB": 0, "structure_in_HSE06": "One Se lies 0.98 Å from a 4-fold site of Si, with 3 Si at 2.39 to 2.40 Å. One Te lies on a 4-fold site of Si, with 3 Si at 2.57 Å. Those two atoms are 3.34 Å apart.", "relaxation_energy_eV": {"HSE06": 0.04, "DD-r²SCAN": 0.04, "HISS": 0.04, "r²SCAN": 0.03}, "phonon_energy_meV": {"HSE06": 18, "DD-r²SCAN": 19, "HISS": 21, "r²SCAN": 17}, "Huang_Rhys_factor": {"HSE06": 2.1, "DD-r²SCAN": 2.1, "HISS": 1.7, "r²SCAN": 1.8}}, {"charge": 1, "net_spin_μB": 1, "structure_in_HSE06": "One Se lies 0.89 Å from a 4-fold site of Si, with 3 Si at 2.42 Å. One Te lies on a 4-fold site of Si, with 3 Si at 2.56 Å and 1 Se at 3.28 Å. Those two atoms are 3.28 Å apart.", "relaxation_energy_eV": {"HSE06": 0.03, "DD-r²SCAN": 0.04, "HISS": 0.03, "r²SCAN": 0.03}, "phonon_energy_meV": {"HSE06": 18, "DD-r²SCAN": 19, "HISS": 21, "r²SCAN": 17}, "Huang_Rhys_factor": {"HSE06": 2.0, "DD-r²SCAN": 2.0, "HISS": 1.6, "r²SCAN": 1.8}}], "electron_capture": {"reaction": "Se_Si–Te_Si(+2) + e⁻ → Se_Si–Te_Si(+1)", "centre": "attractive", "energy_released_eV": {"HSE06": 0.37, "DD-r²SCAN": 0.45, "HISS": 0.38, "r²SCAN": 0.35}, "barrier_rests_on_an_extended_curve_in": "HSE06, DD-r²SCAN, HISS and r²SCAN", "barrier_on_the_curves_eV": {"HSE06": "0.9 to 2.1, by where the extension begins", "DD-r²SCAN": "1.2 to 2.4, by where the extension begins", "HISS": "1.0 to 2.1, by where the extension begins", "r²SCAN": "0.9 to 2.0, by where the extension begins"}, "Marcus's_barrier_eV": {"HSE06": 0.78, "DD-r²SCAN": 1.12, "HISS": 0.88, "r²SCAN": 0.79}, "emitted_light_eV": {"HSE06": 0.34, "DD-r²SCAN": 0.42, "HISS": 0.35, "r²SCAN": 0.32}, "its_width_at_0_K_eV": {"HSE06": 0.06, "DD-r²SCAN": 0.06, "HISS": 0.06, "r²SCAN": 0.05}, "absorbed_light_that_frees_the_carrier_eV": {"HSE06": 0.41, "DD-r²SCAN": 0.49, "HISS": 0.42, "r²SCAN": 0.38}, "no_cross_section": "The curves give none."}, "hole_capture": {"reaction": "Se_Si–Te_Si(+1) + h⁺ → Se_Si–Te_Si(+2)", "centre": "repulsive", "energy_released_eV": {"HSE06": 0.77, "DD-r²SCAN": 0.69, "HISS": 1.04, "r²SCAN": 0.43}, "barrier_rests_on_an_extended_curve_in": "HSE06, DD-r²SCAN, HISS and r²SCAN", "barrier_on_the_curves_eV": {"HSE06": "over 2.5", "DD-r²SCAN": "over 2.5", "HISS": "over 2.5", "r²SCAN": "1.3 to over 2.5, by where the extension begins"}, "Marcus's_barrier_eV": {"HSE06": "over 2.5", "DD-r²SCAN": "over 2.5", "HISS": "over 2.5", "r²SCAN": 1.25}, "emitted_light_eV": {"HSE06": 0.73, "DD-r²SCAN": 0.66, "HISS": 1.0, "r²SCAN": 0.39}, "its_width_at_0_K_eV": {"HSE06": 0.06, "DD-r²SCAN": 0.06, "HISS": 0.07, "r²SCAN": 0.06}, "absorbed_light_that_frees_the_carrier_eV": {"HSE06": 0.8, "DD-r²SCAN": 0.73, "HISS": 1.07, "r²SCAN": 0.46}, "doubts_on_the_cross_section": "In HSE06 the capture releases over three times its relaxation energy, where one vibration gives far too little, and other routes usually take over.", "direct_multiphonon_cross_section_at_300_K_cm²": {"HSE06": "under 1e-24", "DD-r²SCAN": "under 1e-24", "HISS": "under 1e-24"}, "in_HSE06": {"coupling_eV_per_u½Å": 0.0032, "coupling_taken_at": "Se_Si–Te_Si(+2)", "Sommerfeld_factor_at_300_K": 0.042}}, "agreement_between_methods": {"the_level_lies": {"in the gap's upper half": "HSE06, DD-r²SCAN, HISS and r²SCAN"}, "the_electron's_capture_is": {"inverted": "HSE06, DD-r²SCAN, HISS and r²SCAN"}, "the_hole's_capture_is": {"inverted": "HSE06, DD-r²SCAN, HISS and r²SCAN"}, "range_of_λ_among_the_hybrids_as_percent_of_its_mean": 12}, "atoms_in_HSE06": {"orbital_that_takes_the_carrier": "By Löwdin's projections at x = 0.5 and one k-point, which can make like atoms differ, it has 12% on Si3 (mostly p), 12% on Si1 (mostly p), 10% on Si2 (mostly p) and 7% on Se1 (mostly s), and 20% on the half of the atoms that is furthest from the defect.", "bonds_and_near_distances_that_change_most_Å_from_+2_to_+1": ["Si1–Se1 2.395 → 2.420", "Si3–Se1 2.395 → 2.420", "Si2–Se1 2.395 → 2.420", "Si3–Si8 2.353 → 2.338", "Si1–Si9 2.353 → 2.338", "Si1–Si7 2.353 → 2.338"], "columns": "atom | place at x = 0, in Å from the defect's middle | move to x = 1, in Å | moments at x = 0 and 1, in μB", "nearest_atoms": ["Se1 | -0.96 -0.96 0.96 | 0.05 0.05 -0.05 | 0.00 0.05", "Te1 | 0.96 0.96 -0.96 | 0.01 0.01 -0.01 | 0.00 0.01", "Si1 | -1.90 -1.90 -1.03 | -0.01 -0.01 -0.02 | 0.00 0.09", "Si2 | 1.03 -1.90 1.90 | 0.02 -0.01 0.01 | 0.00 0.09", "Si3 | -1.90 1.03 1.90 | -0.01 0.02 0.01 | 0.00 0.09", "Si4 | 2.48 -0.46 -2.48 | 0.00 -0.01 0.00 | 0.00 0.01", "Si5 | -0.46 2.48 -2.48 | -0.01 0.00 0.00 | 0.00 0.01", "Si6 | 2.47 2.47 0.46 | 0.00 0.00 0.01 | 0.00 0.01", "Si7 | -3.13 -0.36 -2.33 | 0.00 -0.01 0.00 | 0.00 0.02", "Si8 | -0.36 2.33 3.13 | -0.01 0.00 0.00 | 0.00 0.02", "Si9 | -0.36 -3.13 -2.33 | -0.01 0.00 0.00 | 0.00 0.02"]}, "curves_in_HSE06": {"columns": "x | Q in u½Å | the cell's energy in eV above its own minimum, of Se_Si–Te_Si(+2) | of Se_Si–Te_Si(+1). Brackets mark a point that the curve leaves out, as one charge's electrons are changing their state there or before it, and a dash one that wasn't obtained.", "points": ["-8.39 | -8.16 | 2.604 | –", "-6.17 | -6.00 | 1.403 | –", "-4.04 | -3.93 | 0.600 | (0.794)", "-1.95 | -1.89 | 0.139 | 0.283", "0.00 | 0.00 | 0.000 | 0.035", "0.25 | 0.24 | 0.002 | 0.020", "0.50 | 0.49 | 0.009 | 0.009", "0.75 | 0.73 | 0.021 | 0.002", "1.00 | 0.97 | 0.037 | 0.000", "2.98 | 2.89 | 0.330 | 0.151", "4.90 | 4.77 | (0.898) | 0.614", "6.82 | 6.63 | (1.723) | 1.398", "8.91 | 8.66 | (2.852) | 2.571"]}, "host_crystal": {"primitive_cell_Å": ["0.0000 2.7221 -2.7221", "-2.7221 -2.7221 0.0000", "0.0000 2.7221 2.7221"], "supercell_matrix": [[-3, -6, -3], [-3, 0, 3], [-3, 0, -3]], "nearest_image_Å": 16.3, "means_over_directions_in_HSE06": {"optical_permittivity": 11.22, "static_permittivity": 11.2}, "masses_of_one_band_and_valley_in_HSE06": {"electron": {"density_of_states": 0.32, "harmonic_mean": 0.26}, "hole": {"density_of_states": 0.57, "harmonic_mean": 0.22}}}, "notes_on_the_results": {"notes_with_values_in_HSE06_unless_they_name_another_method": ["In r²SCAN the range of the hole's barrier includes an extension from a point at which two orbitals seem to mix, which tends to be too high."]}, "run_times": ["HSE06 relaxation and search for lower electronic states in our DFT code, 3 runs (216 atoms): 29 to 39 s each on one H100.", "HSE06 in our DFT code: both charges' relaxations, the points of both curves, and the searches for lower electronic states (216 atoms): 278 s on one H100.", "HSE06 relaxation of the perfect supercell, and band edges in the primitive cell, in our DFT code (216 atoms): 23 s on one H200.", "HSE06 electron–phonon couplings with the band edges in our DFT code (216 atoms): 252 s on one H100.", "DD-r²SCAN in our DFT code: both charges' relaxations, the points of both curves, and the searches for lower electronic states (216 atoms): 671 s on one H100.", "DD-r²SCAN relaxation of the perfect supercell, and band edges in the primitive cell, in our DFT code (216 atoms): 22 s on one H200.", "HISS in our DFT code: both charges' relaxations, the points of both curves, and the searches for lower electronic states (216 atoms): 317 s on one H100.", "HISS relaxation of the perfect supercell, and band edges in the primitive cell, in our DFT code (216 atoms): 29 s on one H100.", "r²SCAN in our DFT code: both charges' relaxations, the points of both curves, and the searches for lower electronic states (216 atoms): 3,914 s on 32 vCPUs (AMD EPYC 9755).", "r²SCAN relaxation of the perfect supercell, and band edges in the primitive cell, in our DFT code (216 atoms): 46 s on 32 vCPUs (AMD EPYC)."]}